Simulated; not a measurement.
{"step": "Ir(acac)(CO)2* → Ir(CO)2* + acac*", "covered_by": "B*, 4 in the cell, or 2.2 a nm²", "abbreviations": {"acac": "acetylacetonate, C5H7O2"}, "face": "Ir(211)", "about": "Part of a network of reactions for the thermal atomic layer deposition of Ir on itself. The slab was cut from the crystal at rev-vdW-DF2's lattice (a = 3.859 Å), and is 8.5 Å thick, with its lowest 50% of atoms held. It has (111) terraces three atoms wide, between (100) steps. In rev-vdW-DF2's tests of this slab with Cl, CO and an adatom, a finer k-mesh than the energies' moved an energy of adsorption by up to 0.008 eV (0.4%), a wider cell (where the site was the same) by 0.009 eV (0.5%), and more held layers by 0.02 eV (1.2%), where the percentages are of those energies' mean size.", "method": "Plane-wave PAW DFT in our DFT code. rev-vdW-DF2 made the structures and vibrations, from starts that learned potentials proposed, and r²SCAN+rVV10, optB88-vdW and RPBE are single points on those structures. optB88-vdW is close kin to rev-vdW-DF2, so their agreement shows little. RPBE has no dispersion, so it binds large fragments too weakly, to the slab and to each other. A star marks what is adsorbed. Energies are electronic, with no zero-point energy unless they say so. PET-MAD ran with D3 dispersion. The slab is Ir120, with its lowest 60 atoms held, in a cell of 1.82 nm² by 27.5 Å, with a dipole correction. Its k-mesh is 2×2 shifted for structures and 2×2 shifted for energies, which are extrapolated from a Gaussian smearing of 0.2 eV. Each energy had a search for lower electronic states. rev-vdW-DF2's also tested for a magnet, and the other methods have spin only where it found one. In a bond or a structure the slab's atoms are marked (s) and the layer's (l), and z is from the slab's highest atom under the layer alone. Atoms count as bonded within 1.22 times the sum of their covalent radii plus 0.1 Å, and hollows of different stacking aren't told apart. Wavenumbers are with the slab held still, so by the reduced mass the stretch of a bond to one of its atoms is too low, by up to about half where that atom is much the lighter. The layer is held still too, so the stretch of a heavy atom's bond to one of its light atoms can be several times too low. The layer serves as the surface. Its atoms stay near their places in the lowest arrangement found in which all touch the slab, and none of the slab's moves by over about 1.8 Å. Each energy is taken against that layer alone. Whatever the equation names is added to the whole layer. Whether such a layer would form, or last at a process's temperature, isn't tested here. Each reactant and product is at its lowest found, in a cell of its own with the whole layer.", "the_layer_alone_in_rev-vdW-DF2": {"copies_by_their_bonds": {"B to 4 Ir": 4}}, "search": "The learned potential PET-MAD began 32 scans, and refined the lowest. Another search began from a low pose of Ir(acac)(CO)2* that DFT had relaxed. DFT tried only the lowest few paths, and a lower one may exist. Moves between sites are taken to be faster than the step.", "known_errors": ["Against 15 barriers of small molecules on Ru, Rh, Ir and NiAl, derived from measurements (three are those of functionals that match molecular beams, one of them RPBE), the mean absolute error was 0.41 eV (46% of the mean size) in rev-vdW-DF2, 0.50 (55%) in r²SCAN+rVV10, 0.35 (39%) in optB88-vdW and 0.16 (18%) in RPBE. On average rev-vdW-DF2 put the 7 from the gas 0.56 eV (77%) too low, the 5 splittings on the surface 0.29 eV (31%) too low and the 3 recombinations 0.28 eV (22%) too high. In rev-vdW-DF2, 29 differences between them of over 0.2 eV (0.87 on average) were 58% off, and 86% had the right sign. So rev-vdW-DF2 missed our pass mark (0.2 eV and 25%, with differences under 50% off and 85% right in sign). RPBE met it. Trends between faces are barely tested. No measured case had a halogen, a precursor or a large ligand, or was on Mo or a silicide.", "In all 26 whole reactions that were checked against tabulated enthalpies (of metal halides, carbonyls and RuO₄), all four methods put the way from the gaseous precursor to the film too far uphill, by a mean 1.6 to 1.9 eV a molecule (47% to 57% of the mean size). Their spread doesn't show this error, and how it's shared among the steps is unknown.", "That check is of clean faces. Among spectators only two values were checked, water's binding among O on Ru and CO's barrier to burning among O on Rh (with 0.44 of a layer, against the measured 0.5), and the mean absolute error was 0.18 eV (20% of the mean size) in rev-vdW-DF2, 0.33 (37%) in r²SCAN+rVV10, 0.18 (21%) in optB88-vdW and 0.27 (30%) in RPBE. These are too few for a pass.", "A lower arrangement may exist. A fragment that is no step's reactant has seldom had such a start.", "Of 161 random states and tops on covered faces, a search twice as long from another seed found one lower by over 0.1 eV for 29 (18%), by 1.12 eV at most, and only a higher one for 25. It found one for 1 of the 2 that had none.", "In 14 random cases with no spin in the narrower cells, VASP's r²SCAN+rVV10 gave the saddles' heights over their two ends within 0.008 eV of this program's on average (1.0% of their mean size), and 0.04 eV at worst."], "outcome": "On the lowest proposed path DFT found no saddle, and its start relaxed straight to the products. The top is no stationary point: DFT relaxed it with its reacting coordinates held where PET-MAD's path was highest, and with springs on any other bond within the adsorbate that was about to part. Its distances from the slab were held too, as a first relaxation slid away from that point or was otherwise unsound.", "in_rev-vdW-DF2": {"apart": {"Ir(acac)(CO)2*": "Ir to 1 B and 2 Ir; C to 1 Ir (×2)"}, "along_the_path": {"top": {"eV_against_the_top_on_the_structures_mesh": 0.0, "parting_Ir1–O7_Å": 2.03, "bonded": "Ir to 1 B and 2 Ir; C to 1 Ir (×3); O to 1 B"}, "after": {"eV_against_the_top_on_the_structures_mesh": -2.23, "parting_Ir1–O7_Å": 3.51, "bonded": "Ir to 5 Ir; O to 1 Ir; C to 1 Ir (×3); O to 1 B"}}, "at_the_top": {"bonds_to_the_slab_Å": {"Ir1–B(l)": [2.47], "Ir1–Ir(s)": [2.62, 2.81], "C8–Ir(s)": [2.48], "C10–Ir(s)": [2.19], "O15–B(l)": [1.44], "C18–Ir(s)": [2.04]}, "own_bonds_Å": {"C2–C6": 1.5, "Ir1–O7": 2.03, "C6–O7": 1.28, "C6–C8": 1.44, "C8–C10": 1.44, "C10–C11": 1.49, "C10–O15": 1.44, "Ir1–C16": 1.89, "C16–O17": 1.15, "Ir1–C18": 2.0, "C18–O19": 1.19}, "bader_charge_e": -0.63, "bader_charges_e": {"Ir1": 0.7, "C2": 0.02, "C6": 0.76, "O7": -1.04, "C8": -0.09, "C10": 0.35, "C11": 0.05, "O15": -1.25, "C16": 0.97, "O17": -1.1, "C18": 0.8, "O19": -1.08}, "work_function_eV": {"the_layer_alone": 5.61, "with_it": 5.07}, "wavenumbers_cm-1": "46i 7i 18 34 54 62 66 77 119 135 138 187 222 238 247 277 284 375 378 397 422 438 446 468 480 519 554 576 658 688 777 780 890 960 988 994 1015 1086 1189 1239 1339 1358 1365 1402 1412 1418 1424 1457 1751 2000 2916 2945 2987 2998 3018 3062 3072", "structure_Å": "Ir1 0.00 0.00 1.45; C2 -3.57 0.58 3.66; H3 -3.72 1.09 4.63; H4 -4.43 0.81 3.03; H5 -3.52 -0.50 3.84; C6 -2.32 1.05 2.99; O7 -1.36 0.20 2.94; C8 -2.33 2.40 2.48; H9 -3.17 3.00 2.85; C10 -1.25 3.15 1.91; C11 -0.83 4.49 2.41; H12 -0.20 5.00 1.66; H13 -1.69 5.13 2.64; H14 -0.23 4.35 3.33; O15 -0.06 2.40 1.60; C16 1.57 0.02 2.48; O17 2.53 0.04 3.12; C18 -0.18 -1.98 1.57; O19 0.22 -2.77 2.36; Ir(s) 0.31 0.79 -1.23; Ir(s) -2.08 0.32 -0.11; B(l) -0.43 2.12 0.24; Ir(s) -2.46 3.04 0.09; Ir(s) -1.44 -2.31 -0.01"}}, "notes": ["Ir(acac)(CO)2* is bound differently on the clean face (Ir to 5 Ir; C to 1 Ir (×3); O to 1 Ir), so the two faces' values are of unlike states.", "The two faces' tops are bound in unlike ways, so their difference includes a change of path.", "Where a top lies below the reactants or the products, the barrier is only the rise to the higher of those."], "run_times": ["a search for a fragment's layers with the learned potential PET-MAD (163 atoms): 7,019 s on 16 vCPUs (AMD EPYC).", "anneals by molecular dynamics, and relaxations with a learned potential, and not DFT (124 atoms): 29 s on one shared H100.", "relaxations with a learned potential, and not DFT (124 atoms): 1 s on one shared H100.", "rev-vdW-DF2 relaxation of a slab in our DFT code, 4 runs (124 atoms): 175 to 586 s each on 16 vCPUs (AMD EPYC, Intel Xeon).", "rev-vdW-DF2 single point on a slab in our DFT code, with a search for lower electronic states, 4 runs (124 to 143 atoms): 97 to 1,443 s each on 16 vCPUs (AMD EPYC, Intel Xeon).", "a search for a fragment's poses with the learned potential PET-MAD (143 atoms): 3,828 s on 16 vCPUs (Intel Xeon).", "a search for a step's saddles with the learned potential PET-MAD, 2 runs (143 atoms): 2,962 to 4,690 s each on 16 vCPUs (AMD EPYC, Intel Xeon).", "rev-vdW-DF2 search for a saddle and its ends in our DFT code, with the learned potential PET-MAD choosing the steps, 2 runs (143 atoms): 5,648 to 16,599 s each on 16 vCPUs (AMD EPYC, Intel Xeon).", "r²SCAN+rVV10 single point on a slab in our DFT code, with a search for lower electronic states, 2 runs (124 to 143 atoms): 556 to 982 s each on 16 vCPUs (Intel Xeon).", "optB88-vdW single point on a slab in our DFT code, with a search for lower electronic states, 2 runs (124 to 143 atoms): 88 to 378 s each on 16 vCPUs (AMD EPYC, Intel Xeon).", "RPBE single point on a slab in our DFT code, with a search for lower electronic states, 2 runs (124 to 143 atoms): 155 to 227 s each on 16 vCPUs (Intel Xeon).", "rev-vdW-DF2 relaxation of a held top in our DFT code, with the learned potential PET-MAD choosing the steps, 2 runs (143 atoms): 320 to 1,155 s each on 16 vCPUs (AMD EPYC, Intel Xeon).", "rev-vdW-DF2 force constants of an adsorbate by finite differences in our DFT code, 4 runs (143 atoms): 2,197 to 5,011 s each on 16 vCPUs (Intel Xeon)."]}